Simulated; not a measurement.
{"material": "amorphous Ge₁₁Sb₁₀Te₇₉", "nominal_atomic_percent": {"Ge": 11.0, "Sb": 10.0, "Te": 79.0}, "how_its_cells_were_made": "A learned potential (a NEP) cooled 6 melts of about 100 atoms (starting temperature 1200 K) at 0.7 K/ps, under 0.3 GPa, and another, PET-MAD, annealed them. VASP, in r²SCAN+rVV10 without spin, then relaxed each glass's atoms and volume at 0 K. The melts were cooled under a load, which was chosen to bring six trial glasses near their measured densities. So fast a quench leaves more disorder than a real glass has, and the composition may really crystallise or unmix.", "cells": 6, "density": {"method": "The volume that VASP's r²SCAN+rVV10 gave after the learned potential's quench.", "known_error": "It was about 4% under the measured density in 32 chalcogenide glasses and films.", "g_per_cm3": 5.65}, "thermal_conductivity": {"method": "Calculated by the harmonic theory of Allen and Feldman, in r²SCAN+rVV10 without spin, by our plane-wave PAW DFT code. That relaxed each cell's atoms again at its volume, to 0.003 eV/Å, and found its force constants by perturbation theory, at 300 eV and Γ. They were interpolated to 4×4×4 wavevectors, with the long-ranged forces of the Born charges. Those forces are left out in cells 1, 2, 3 and 6, where the filled and empty levels at that k-point, which may be a defect's, lie within 0.5 eV, and the levels there are smeared by 0.05 eV. A mode's diffusivity sums its couplings to the others by the heat flux, and we gave that sum's delta function a Gaussian's standard deviation of 0.25 to 0.26 meV, which is four spacings of the lower half of the modes. The modes have Bose–Einstein statistics, and the structure is frozen at every temperature. Anharmonicity, the long free paths of sound waves, any electrons' heat and a film's interfaces are left out.", "known_error": "It usually reads low, and it failed its check on changes. For about 35 chalcogenide glasses and films at room temperature, it gave a median of about 0.75 of the measured value, and 0.6 to 1.15 for eight in ten. Most bulk selenides read about 0.7, as did Ge₂Sb₂Te₅, the best-measured film, while one laboratory's films and two Te-rich glasses mostly read high. It followed the changes among bulk Ge–Ga–Se glasses, but among like tellurides it did worse than assuming none. Other temperatures are unchecked, and many such glasses soften or crystallise below 600 K.", "numerical_tests": "In tests on about ten chalcogenide cells, another k-point moved the value at 300 K by up to 4%, and the recommended 500 eV by about 1% at most. Leaving out the Born charges' forces lowered it by 2 to 6%. VASP's force constants, with our own sum, gave 7% more in one cell. Twice the atoms moved GeSe₂'s by −1 ± 3%.", "cautions": ["Some of these results are doubtful; see the notes after them."], "at_300_k_w_per_m_k": 0.138, "its_standard_error_over_the_cells": 0.003, "by_cell_at_300_k_w_per_m_k": {"1": 0.137, "2": 0.134, "3": 0.15, "4": 0.131, "5": 0.135, "6": 0.141}, "thermal_diffusivity_at_300_k_mm2_per_s": 0.121, "by_temperature_w_per_m_k": {"100 K": 0.131, "150 K": 0.135, "200 K": 0.137, "250 K": 0.137, "300 K": 0.138, "400 K": 0.138, "500 K": 0.138, "600 K": 0.139}, "notes_on_the_results": {"cautions": ["In cell 6, some interpolated modes away from Γ are imaginary, and are left out."]}}, "minimum_thermal_conductivity": {"method": "Cahill and Pohl's formula, for comparison, with the speeds of sound from Voigt's averages of VASP's r²SCAN+rVV10 elastic constants. For those a learned potential proposed how the ions follow a strain.", "known_error": "It reads high. For about 35 chalcogenides, the value at 300 K was a median 1.3 times the measured one, and 1.1 to 2.1 for eight in ten. Such cells' Young's moduli average about 14% under the measured ones, so the speeds are probably a little low.", "longitudinal_and_transverse_speeds_km_per_s": [2.19, 1.17], "at_300_k_w_per_m_k": 0.23, "at_high_temperature_w_per_m_k": 0.23}, "thermodynamics": {"method": "Our harmonic sums over the same r²SCAN+rVV10 modes of our DFT code, at constant volume.", "known_error": "They weren't checked against measurements. They leave out anharmonicity, expansion, the glass transition and the configurational entropy.", "heat_capacity_j_per_g_k": {"100 K": 0.172, "150 K": 0.189, "200 K": 0.196, "250 K": 0.199, "300 K": 0.201, "400 K": 0.204, "500 K": 0.204, "600 K": 0.205}, "vibrational_entropy_at_300_k_j_per_k_and_mole_of_atoms": 50.5, "zero_point_energy_mev_per_atom": 17.6}, "vibrations": {"method": "Our sums over the same harmonic r²SCAN+rVV10 modes and Allen–Feldman diffusivities of our DFT code, with the cells pooled. A participation ratio is 1 where all atoms share a mode's energy equally.", "known_error": "They weren't checked against measurements. In four cells of various glasses, VASP's wavenumbers agreed within about 5 cm⁻¹ (root mean square). So small a cell describes the lowest band poorly, and overstates a localised mode's participation ratio.", "columns": ["per cent of the modes", "their mean diffusivity in mm²/s", "per cent of the conductivity at 300 K", "their mean participation ratio at Γ", "per cent of the infrared intensity at Γ, by the Born charges of cells 4 and 5"], "by_wavenumber_per_cm": {"0 to 20": [4.3, 0.438, 15.9, 0.4, 1.4], "20 to 40": [13.7, 0.256, 29.6, 0.5, 6.4], "40 to 60": [16.9, 0.171, 24.3, 0.48, 9.5], "60 to 80": [16.8, 0.124, 17.4, 0.45, 12.6], "80 to 100": [9.6, 0.067, 5.3, 0.28, 14.8], "100 to 120": [6.3, 0.036, 1.9, 0.16, 12.7], "120 to 140": [8.4, 0.04, 2.8, 0.19, 16.2], "140 to 160": [8.5, 0.027, 1.8, 0.14, 8.2], "160 to 180": [6.0, 0.015, 0.7, 0.09, 5.5], "180 to 200": [2.2, 0.003, 0.0, 0.03, 2.7], "200 to 220": [4.1, 0.004, 0.1, 0.04, 5.4], "220 to 240": [3.0, 0.003, 0.1, 0.03, 4.4], "240 to 260": [0.3, 0.001, 0.0, 0.02, 0.3]}}, "run_times": ["r²SCAN+rVV10 relaxation, perturbation theory and Allen–Feldman sums in our DFT code, 4 runs (100 atoms): 3,037 to 3,503 s each on 16 vCPUs (AMD EPYC).", "r²SCAN+rVV10 relaxation, perturbation theory with a field and Allen–Feldman sums in our DFT code, 2 runs (100 atoms): 3,575 to 3,610 s each on 16 vCPUs (AMD EPYC)."]}